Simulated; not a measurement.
{"formula": "Ba4RhO6", "space_group": "I4/mmm", "property": "plasma frequency and Fermi velocity", "method": {"name": "r²SCAN", "program": "The DFT code and BoltzTraP2 26.3.1", "known_error": "In our tests on 28 metals, its plasma frequencies missed the measured ones by 13% in the median and were mostly too high, most of all in the magnets Fe and FeSn, at 1.7 and 2.6 times the measured."}, "notes": ["BoltzTraP2 interpolated the bands from 273 irreducible k-points. The sums over the Fermi surface are at 300 K, without spin–orbit coupling. The plasma frequency is Drude's, unscreened. All electrons are taken to have one mean free path λ, which isn't calculated. Correlations that make electrons heavier are left out.", "These are the figures of the magnetic order that is given, and can change much with that order.", "The remaining notes are on the crystal's structure and ground state.", "Without a U, r²SCAN can turn an insulating oxide or halide with moments into a metal.", "r²SCAN can give a metal moments that are too large, or that the real one lacks, and can choose the wrong order."], "caution": "Some of these results are doubtful; see the notes after them.", "values": {"plasma_frequency_eV": 1.98, "rms_fermi_velocity_1e5_m_per_s": 3.3, "resistivity_times_mean_free_path_1e-16_ohm_m2": 46.0, "lowest_plasma_frequency_eV": 0.04, "highest_plasma_frequency_eV": 2.42, "resistivity_times_mean_free_path_along_best_axis_1e-16_ohm_m2": 30.7, "resistivity_times_mean_free_path_along_worst_axis_1e-16_ohm_m2": null, "spin_polarisation_of_current_percent": -58}, "structure": {"cell": {"a": 3.984, "c": 24.274}, "sites": [["Ba", "4e", 0, 0, 0.1941], ["Ba", "4e", 0, 0, 0.4203], ["Rh", "2a", 0, 0, 0], ["O", "4c", 0, 0.5, 0], ["O", "4e", 0, 0, 0.0847], ["O", "4e", 0, 0, 0.3051]], "relaxed_in": "r²SCAN", "starting_structure": "a calculated one, made by putting other elements into a structure from the Materials Project or the Crystallography Open Database and relaxing it with the learned potential PET-OMat"}, "ground_state": {"method": "r²SCAN", "program": "dft", "energy_above_hull_meV_per_atom": 15, "magnetic_order": "ferromagnetic", "kind_of_order_is_decided_in_this_method": false}, "notes_on_the_results": {"notes": ["The plasma frequency is 2.42 eV in the ab plane and 0.04 along c, with a root mean square of 1.98.", "The resistivity times λ is 30.7 × 10⁻¹⁶ Ω m² in the ab plane and over 100000 along c, with a harmonic mean of 46.0. A product of over 999 isn't given as a value, since it is only rough, and the k-mesh's noise can make it far too low.", "The mean plasma frequency is 0.91 eV for the majority spin and 1.76 eV for the minority spin, which add in squares. In these sums the two spins have 0.01 and 0.23 states per eV and atom, with root-mean-square velocities of 6.64 and 3.01 × 10⁵ m/s. With one relaxation time, the current's spin polarisation is 58%, in favour of the minority spin.", "A plasma frequency under 0.2 eV may be mostly the k-mesh's noise.", "The remaining notes are on the crystal's structure and ground state.", "The crystal lies 15 meV per atom above another structure of this formula, one built by analogy with a form of Sr₄RhO₆, in space group R-3c.", "The magnetic order is undecided, since the lowest states are too close to rank with confidence.", "The ground state leaves out spin–orbit coupling, which is strong on Rh, and can change or remove the moments, and with them the order and any gap."]}, "run_times": {"this_property": ["r²SCAN single point with band energies, 5 runs (11 atoms, 484 k-points, spin-polarised): from 12 s (bands at 51 k-points) to 32 s (bands at 320 k-points) on 16 vCPUs (AMD EPYC), summing to 2.1 min.", "BoltzTraP2, band interpolation and Boltzmann transport, 3 runs (11 atoms, 8 bands): from 3 s (51 irreducible k-points) to 4 s (273 irreducible k-points) on 4 vCPUs (Intel Xeon), summing to 11 s.", "Together these used 35 vCPU-minutes."]}}